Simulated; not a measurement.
{"formula": "Ge2TeSe", "space_group": "Pm", "property": "point defect", "of": {"defect": "N on Te's site"}, "method": {"name": "HSE06 supercell at one k-point, with the atoms held where r²SCAN+rVV10 left them after a search in PBEsol, and corrected for its size", "program": "VASP 6.6.1, with our DFT code for the band gap and the permittivities, and pydefect 0.10.1 for the correction", "known_error": "Only two deep acceptors' levels were checked, which were 0.06 and 0.13 eV deeper than measured; those tests had no host whose gap r²SCAN closes."}, "notes": ["Charges from +1 to −1 were calculated, in a supercell of 48 atoms whose images lie 11.1 Å apart. There, at one mean-value k-point, away from Γ, VASP relaxed six defect structures with PBEsol, and then, with r²SCAN+rVV10, the best at each charge that the defect held. A relaxation stops, often at its first step in the second functional, once it is predicted to gain under 4 meV more in the first or 8 meV in the second, and that gain is counted. One that runs out of steps may have up to 50 meV left. The size correction (after Kumagai and Oba) uses a static permittivity of 37 to 99 by axis, from our DFT code's perturbation theory with r²SCAN. That functional gives this crystal next to no gap, so the permittivity is a rough one, from a coarse k-mesh that avoids the points of high symmetry.", "A shallow level's depth isn't the hybrid's own, since the model takes its mass and permittivity from the study in r²SCAN."], "caution": "Some of these results are doubtful; see the notes after them.", "values": {"host_band_gap_eV": 0.2, "stable_charges": [0, -1], "transition_levels": [{"charges": "0/-1", "above_valence_band_eV": 0.0, "below_conduction_band_eV": 0.2, "kind": "shallow acceptor"}]}, "structure": {"cell": {"a": 4.276, "b": 4.045, "c": 5.91, "beta": 94.32}, "sites": [["Ge", "1a", 0, 0, 0], ["Ge", "1b", 0.4645, 0.5, 0.4688], ["Te", "1a", 0.9223, 0, 0.5162], ["Se", "1b", 0.3965, 0.5, 0.03]], "relaxed_in": "r²SCAN+rVV10", "starting_structure": "an ordered model of a disordered alloy, made by putting other elements into a structure from the Materials Project or the Crystallography Open Database and relaxing it with the learned potential PET-OMat"}, "ground_state": {"method": "r²SCAN+rVV10", "program": "our DFT code", "energy_above_hull_meV_per_atom": 58, "magnetic_order": "none"}, "notes_on_the_results": {"notes": ["VASP then ran HSE06 on two of the defect's structures and on the perfect cell, with the atoms held. Those are the states that were stable in r²SCAN or might become so, and the hybrid hasn't tested any other charge. The valence-band top is the perfect cell's highest level, moved by r²SCAN's step from its k-point to the true top, and the gap of 0.2 eV is HSE06's by our DFT code. Spin–orbit coupling is left out, and may narrow that gap by up to a few tenths of an eV.", "As the Fermi level rises through the gap, the defect's charge goes from 0 to −1. (0/−1) is shallow: no deeper state of its hole was found, and a hydrogen-like model with a calculated band mass of 0.11 free-electron masses binds it by under 0.01 eV. No positive state was found to be stable in the gap.", "Counting from the valence-band top, the study from r²SCAN+rVV10's energies, in the same gap, has (0/−1) shallow, under 0.01 eV from the valence-band top by a hydrogen-like model.", "At a charge of −1, it has 3 Ge at 1.91 to 1.96 Å, where Te had 6 Ge at 2.81 to 3.10 Å, and lies 0.9 Å off the site, and 2 Ge atoms have moved 0.6 to 0.7 Å towards the defect's site.", "In HSE06 some of the charge is in a band at a charge of 0, so that state is left out.", "These further numbers aren't settled. A state at a charge of 0 isn't counted, since some of the charge is in a band. If it is counted, then by HSE06's own states, at 0 and −1, (0/−1) lies 0.31 eV inside the valence band. The energy of so spread a hole depends on the cell. At its one k-point, the perfect crystal's highest filled level lies 0.47 eV below the valence-band top, and the hole gains up to 0.11 eV by exchange with itself.", "With so narrow a gap in r²SCAN the bands are far from parabolic, so the band mass is rough, and so is a shallow level's depth. Only the nearest neighbours are listed, so longer bonds may be left out.", "In r²SCAN+rVV10 the crystal's bands meet or nearly do, so its step to the valence-band top is rough.", "The remaining notes are on the crystal's structure and ground state.", "The ground state's bands, in r²SCAN+rVV10, touch or overlap only slightly, and that functional can close a real gap."]}, "run_times": {"this_property": ["Our DFT code, r²SCAN single point, 2 runs (4 atoms): 5 s (90 k-points) and 8 s (350 k-points) on 4 vCPUs (AMD EPYC).", "Our DFT code, r²SCAN single point with band energies, 6 runs (4 atoms): from 6 s (216 k-points, bands at 20 k-points) to 15 s (216 k-points, bands at 339 k-points) on 4 vCPUs (AMD EPYC), summing to 53 s.", "Our DFT code, r²SCAN single point with band energies (4 atoms, 216 k-points, bands at 2,024 k-points): 24 s on 16 vCPUs (AMD EPYC).", "Our DFT code, HSE06 single point with band energies, 4 runs (4 atoms, 168 k-points): from 54 s (bands at 3 k-points) to 3.1 min (bands at 9 k-points) on 16 vCPUs, summing to 6.4 min.", "Our DFT code, r²SCAN DFPT permittivity and Born charges with their ground state (4 atoms, 72 k-points): 79 s on 4 vCPUs (AMD EPYC).", "Our DFT code, r²SCAN DFPT Γ-point phonons with their ground state (4 atoms, 72 k-points): 3.1 min on 4 vCPUs (AMD EPYC).", "pydefect, finite-size charge corrections, 6 runs: 2 to 3 s each on 4 vCPUs (AMD EPYC), summing to 17 s.", "Its runs, timed or not, include those on the perfect crystal, and the semilocal search for the defect's structures."]}}